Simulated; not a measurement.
{"series": "on amorphous SiO₂ with 4.1 OH per nm²: GaEt₃ loses one Et after another, the first as it arrives from the gas", "what_changes": "the number of ligands already lost", "about": "These values are gathered from the members' own records, and the series may have further members that aren't given here. A pair of members is compared in the methods that have both. The methods disagree on it if two put it in opposite orders, each by more than any stated margin, and it's otherwise too close to tell if one is within that margin. Signs are counted likewise. A percentage is null where the mean size is within the margin. Agreement between methods doesn't show that they're right.", "quantities": [{"quantity": "the barrier from the lowest earlier minimum on the surface to the saddle, in eV", "methods_and_checks": ["Plane-wave PAW DFT on slabs in the DFT code, with no zero-point terms. A learned potential proposed the structures, r²SCAN+rVV10 converged them, and any other method is a single point on those. This sort of step missed our check against measurements. Against 4 measured apparent activation energies, of silanes with silica's OH and of water with Al–CH₃, with zero-point terms added, r²SCAN+rVV10 was off by 0.27 eV on average (31% of their mean size), and too low in 2. On the same structures the error was 0.26 eV (30%) in HSE06-D3(BJ), 0.28 eV (33%) in rev-vdW-DF2, 0.48 eV (56%) in RPBE. Of 5 differences over 0.3 eV between those cases, r²SCAN+rVV10 had the right sign in 3, and was off by 0.45 eV (55%) on average. One reference was measured in supercritical CO₂, and one is our slope through two measured rates. No barrier of a metal precursor, or on a nitride, was checked. As a rough test of energies, one molecule's ligand exchanges in r²SCAN+rVV10 released this share of a whole cycle's measured heat, which includes the film's condensation: 72% for Al₂O₃. RPBE has no dispersion term, so can put a state that dispersion binds, as it does a large adsorbed molecule, far too high. The methods' agreement is therefore also counted without it. A value “on a cluster” is a hybrid's on the slab, corrected to the named method on a cluster that is cut from it, and so isn't independent of that hybrid's."], "members": [{"member": "1", "note": "Its first exchange was kept to paired silanols, and so may be at another site than that exchange's own record has. It lies at whichever site of one amorphous patch its own search chose, so a difference from another member can be that of their sites.", "r²SCAN+rVV10": 1.03, "CCSD(T) on a cluster": 1.23, "HSE06-D3(BJ)": 1.09, "rev-vdW-DF2": 1.02, "RPBE": 1.15, "ωB97M-V": 1.22}, {"member": "2", "note": "Its own record lists a doubt. Its step draws two distant sites together, and its energies may be far lower at a closer pair. Its first exchange was kept to paired silanols, and so may be at another site than that exchange's own record has. It lies at whichever site of one amorphous patch its own search chose, so a difference from another member can be that of their sites.", "r²SCAN+rVV10": 1.8, "CCSD(T) on a cluster": 2.04, "HSE06-D3(BJ)": 1.94, "rev-vdW-DF2": 1.86, "RPBE": 1.91, "ωB97M-V": 2.02}], "agreement": {"margin": 0.03, "all methods but CCSD(T) on a cluster and RPBE": {"on_each_member's_sign": {"agree": 2, "disagree": 0}, "on_each_pair's_order": {"agree": 1, "disagree": 0}}, "all methods": {"on_each_member's_sign": {"agree": 2, "disagree": 0}, "on_each_pair's_order": {"agree": 1, "disagree": 0}}, "HSE06-D3(BJ) against r²SCAN+rVV10": {"on_each_member's_sign": {"agree": 2, "disagree": 0}, "on_each_pair's_order": {"agree": 1, "disagree": 0}, "mean_difference": 0.1, "mean_absolute_difference_as_percent_of_the_mean_size": 7.1, "mean_absolute_difference_in_changes_between_members_as_percent_of_their_mean_size": 10.4}, "rev-vdW-DF2 against r²SCAN+rVV10": {"on_each_member's_sign": {"agree": 2, "disagree": 0}, "on_each_pair's_order": {"agree": 1, "disagree": 0}, "mean_difference": 0.025, "mean_absolute_difference_as_percent_of_the_mean_size": 2.5, "mean_absolute_difference_in_changes_between_members_as_percent_of_their_mean_size": 9.1}, "ωB97M-V against r²SCAN+rVV10": {"on_each_member's_sign": {"agree": 2, "disagree": 0}, "on_each_pair's_order": {"agree": 1, "disagree": 0}, "mean_difference": 0.205, "mean_absolute_difference_as_percent_of_the_mean_size": 14.5, "mean_absolute_difference_in_changes_between_members_as_percent_of_their_mean_size": 3.9}, "CCSD(T) on a cluster against r²SCAN+rVV10": {"on_each_member's_sign": {"agree": 2, "disagree": 0}, "on_each_pair's_order": {"agree": 1, "disagree": 0}, "mean_difference": 0.22, "mean_absolute_difference_as_percent_of_the_mean_size": 15.5, "mean_absolute_difference_in_changes_between_members_as_percent_of_their_mean_size": 5.2}, "RPBE against r²SCAN+rVV10": {"on_each_member's_sign": {"agree": 2, "disagree": 0}, "on_each_pair's_order": {"agree": 1, "disagree": 0}, "mean_difference": 0.115, "mean_absolute_difference_as_percent_of_the_mean_size": 8.1, "mean_absolute_difference_in_changes_between_members_as_percent_of_their_mean_size": 1.3}}}, {"quantity": "the largest rise on the whole way from the reactants to the products, any desorption included, in eV", "methods_and_checks": ["Plane-wave PAW DFT on slabs in the DFT code, with no zero-point terms. A learned potential proposed the structures, r²SCAN+rVV10 converged them, and any other method is a single point on those. This sort of step missed our check against measurements. Against 4 measured apparent activation energies, of silanes with silica's OH and of water with Al–CH₃, with zero-point terms added, r²SCAN+rVV10 was off by 0.27 eV on average (31% of their mean size), and too low in 2. On the same structures the error was 0.26 eV (30%) in HSE06-D3(BJ), 0.28 eV (33%) in rev-vdW-DF2, 0.48 eV (56%) in RPBE. Of 5 differences over 0.3 eV between those cases, r²SCAN+rVV10 had the right sign in 3, and was off by 0.45 eV (55%) on average. One reference was measured in supercritical CO₂, and one is our slope through two measured rates. No barrier of a metal precursor, or on a nitride, was checked. As a rough test of energies, one molecule's ligand exchanges in r²SCAN+rVV10 released this share of a whole cycle's measured heat, which includes the film's condensation: 72% for Al₂O₃. RPBE has no dispersion term, so can put a state that dispersion binds, as it does a large adsorbed molecule, far too high. The methods' agreement is therefore also counted without it. A value “on a cluster” is a hybrid's on the slab, corrected to the named method on a cluster that is cut from it, and so isn't independent of that hybrid's."], "members": [{"member": "1", "note": "Its first exchange was kept to paired silanols, and so may be at another site than that exchange's own record has. It lies at whichever site of one amorphous patch its own search chose, so a difference from another member can be that of their sites.", "r²SCAN+rVV10": 1.03, "CCSD(T) on a cluster": 1.23, "HSE06-D3(BJ)": 1.09, "rev-vdW-DF2": 1.02, "RPBE": 1.15, "ωB97M-V": 1.22}, {"member": "2", "note": "Its own record lists a doubt. Its step draws two distant sites together, and its energies may be far lower at a closer pair. Its first exchange was kept to paired silanols, and so may be at another site than that exchange's own record has. It lies at whichever site of one amorphous patch its own search chose, so a difference from another member can be that of their sites.", "r²SCAN+rVV10": 1.8, "CCSD(T) on a cluster": 2.04, "HSE06-D3(BJ)": 1.94, "rev-vdW-DF2": 1.86, "RPBE": 1.91, "ωB97M-V": 2.02}], "agreement": {"margin": 0.03, "all methods but CCSD(T) on a cluster and RPBE": {"on_each_member's_sign": {"agree": 2, "disagree": 0}, "on_each_pair's_order": {"agree": 1, "disagree": 0}}, "all methods": {"on_each_member's_sign": {"agree": 2, "disagree": 0}, "on_each_pair's_order": {"agree": 1, "disagree": 0}}, "HSE06-D3(BJ) against r²SCAN+rVV10": {"on_each_member's_sign": {"agree": 2, "disagree": 0}, "on_each_pair's_order": {"agree": 1, "disagree": 0}, "mean_difference": 0.1, "mean_absolute_difference_as_percent_of_the_mean_size": 7.1, "mean_absolute_difference_in_changes_between_members_as_percent_of_their_mean_size": 10.4}, "rev-vdW-DF2 against r²SCAN+rVV10": {"on_each_member's_sign": {"agree": 2, "disagree": 0}, "on_each_pair's_order": {"agree": 1, "disagree": 0}, "mean_difference": 0.025, "mean_absolute_difference_as_percent_of_the_mean_size": 2.5, "mean_absolute_difference_in_changes_between_members_as_percent_of_their_mean_size": 9.1}, "ωB97M-V against r²SCAN+rVV10": {"on_each_member's_sign": {"agree": 2, "disagree": 0}, "on_each_pair's_order": {"agree": 1, "disagree": 0}, "mean_difference": 0.205, "mean_absolute_difference_as_percent_of_the_mean_size": 14.5, "mean_absolute_difference_in_changes_between_members_as_percent_of_their_mean_size": 3.9}, "CCSD(T) on a cluster against r²SCAN+rVV10": {"on_each_member's_sign": {"agree": 2, "disagree": 0}, "on_each_pair's_order": {"agree": 1, "disagree": 0}, "mean_difference": 0.22, "mean_absolute_difference_as_percent_of_the_mean_size": 15.5, "mean_absolute_difference_in_changes_between_members_as_percent_of_their_mean_size": 5.2}, "RPBE against r²SCAN+rVV10": {"on_each_member's_sign": {"agree": 2, "disagree": 0}, "on_each_pair's_order": {"agree": 1, "disagree": 0}, "mean_difference": 0.115, "mean_absolute_difference_as_percent_of_the_mean_size": 8.1, "mean_absolute_difference_in_changes_between_members_as_percent_of_their_mean_size": 1.3}}}, {"quantity": "the reaction energy, in eV", "methods_and_checks": ["Plane-wave PAW DFT on slabs in the DFT code, with no zero-point terms. A learned potential proposed the structures, r²SCAN+rVV10 converged them, and any other method is a single point on those. This sort of step missed our check against measurements. Against 4 measured apparent activation energies, of silanes with silica's OH and of water with Al–CH₃, with zero-point terms added, r²SCAN+rVV10 was off by 0.27 eV on average (31% of their mean size), and too low in 2. On the same structures the error was 0.26 eV (30%) in HSE06-D3(BJ), 0.28 eV (33%) in rev-vdW-DF2, 0.48 eV (56%) in RPBE. Of 5 differences over 0.3 eV between those cases, r²SCAN+rVV10 had the right sign in 3, and was off by 0.45 eV (55%) on average. One reference was measured in supercritical CO₂, and one is our slope through two measured rates. No barrier of a metal precursor, or on a nitride, was checked. As a rough test of energies, one molecule's ligand exchanges in r²SCAN+rVV10 released this share of a whole cycle's measured heat, which includes the film's condensation: 72% for Al₂O₃. RPBE has no dispersion term, so can put a state that dispersion binds, as it does a large adsorbed molecule, far too high. The methods' agreement is therefore also counted without it. A value “on a cluster” is a hybrid's on the slab, corrected to the named method on a cluster that is cut from it, and so isn't independent of that hybrid's."], "members": [{"member": "1", "note": "Its first exchange was kept to paired silanols, and so may be at another site than that exchange's own record has. It lies at whichever site of one amorphous patch its own search chose, so a difference from another member can be that of their sites.", "r²SCAN+rVV10": -0.29, "CCSD(T) on a cluster": -0.3, "HSE06-D3(BJ)": -0.27, "rev-vdW-DF2": -0.34, "RPBE": -0.73, "ωB97M-V": -0.26}, {"member": "2", "note": "Its own record lists a doubt. Its step draws two distant sites together, and its energies may be far lower at a closer pair. Its first exchange was kept to paired silanols, and so may be at another site than that exchange's own record has. It lies at whichever site of one amorphous patch its own search chose, so a difference from another member can be that of their sites.", "r²SCAN+rVV10": 1.02, "CCSD(T) on a cluster": 1.01, "HSE06-D3(BJ)": 1.12, "rev-vdW-DF2": 1.01, "RPBE": 0.71, "ωB97M-V": 1.06}], "agreement": {"margin": 0.03, "all methods but CCSD(T) on a cluster and RPBE": {"on_each_member's_sign": {"agree": 2, "disagree": 0}, "on_each_pair's_order": {"agree": 1, "disagree": 0}}, "all methods": {"on_each_member's_sign": {"agree": 2, "disagree": 0}, "on_each_pair's_order": {"agree": 1, "disagree": 0}}, "HSE06-D3(BJ) against r²SCAN+rVV10": {"on_each_member's_sign": {"agree": 2, "disagree": 0}, "on_each_pair's_order": {"agree": 1, "disagree": 0}, "mean_difference": 0.06, "mean_absolute_difference_as_percent_of_the_mean_size": 9.2, "mean_absolute_difference_in_changes_between_members_as_percent_of_their_mean_size": 6.1}, "rev-vdW-DF2 against r²SCAN+rVV10": {"on_each_member's_sign": {"agree": 2, "disagree": 0}, "on_each_pair's_order": {"agree": 1, "disagree": 0}, "mean_difference": -0.03, "mean_absolute_difference_as_percent_of_the_mean_size": 4.6, "mean_absolute_difference_in_changes_between_members_as_percent_of_their_mean_size": 3.1}, "ωB97M-V against r²SCAN+rVV10": {"on_each_member's_sign": {"agree": 2, "disagree": 0}, "on_each_pair's_order": {"agree": 1, "disagree": 0}, "mean_difference": 0.035, "mean_absolute_difference_as_percent_of_the_mean_size": 5.3, "mean_absolute_difference_in_changes_between_members_as_percent_of_their_mean_size": 0.8}, "CCSD(T) on a cluster against r²SCAN+rVV10": {"on_each_member's_sign": {"agree": 2, "disagree": 0}, "on_each_pair's_order": {"agree": 1, "disagree": 0}, "mean_difference": -0.01, "mean_absolute_difference_as_percent_of_the_mean_size": 1.5, "mean_absolute_difference_in_changes_between_members_as_percent_of_their_mean_size": 0.0}, "RPBE against r²SCAN+rVV10": {"on_each_member's_sign": {"agree": 2, "disagree": 0}, "on_each_pair's_order": {"agree": 1, "disagree": 0}, "mean_difference": -0.375, "mean_absolute_difference_as_percent_of_the_mean_size": 57.3, "mean_absolute_difference_in_changes_between_members_as_percent_of_their_mean_size": 9.9}}}]}